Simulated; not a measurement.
{"step": "Hf(HI)(NH)I* → Hf(NH)I* + HI*", "face": "HfN(100)", "about": "Part of a network of reactions for the thermal atomic layer deposition of HfN on itself. The slab was cut from the crystal at rev-vdW-DF2's lattice (a = 4.529 Å), and is 6.9 Å thick, with its lowest 50% of atoms held and Hf and N outermost. In rev-vdW-DF2 it had the lowest surface energy of 6 endings with the film's own formula, of 6 low-index faces that aren't polar, each in its smallest cell. In rev-vdW-DF2's tests of this slab with Cl, CO and an adatom, a finer k-mesh than the energies' moved an energy of adsorption by up to 0.02 eV (1.1%), a wider cell (where the site was the same) by 0.01 eV (0.6%), and more held layers by 0.07 eV (3.0%), where the percentages are of those energies' mean size. Its low work function can bring the program's warning of density in the vacuum, but 7.5 Å more vacuum moved the energies of NH₃, NH₂ and Br by at most 0.001 eV (0.1% of their binding). Vibrations are taken on a rigid slab, so by the reduced mass the stretch of a bond to one of its N, other than H's, can be a quarter or more too low.", "method": "Plane-wave PAW DFT in our DFT code. rev-vdW-DF2 made the structures and vibrations, from starts that learned potentials proposed, and r²SCAN+rVV10, optB88-vdW and RPBE are single points on those structures. optB88-vdW is close kin to rev-vdW-DF2, so their agreement shows little, and RPBE has no dispersion, so it binds large fragments too weakly. A star marks what is adsorbed. Each fragment is alone in its cell on a clean face, where a film that grows is crowded and rough. Energies are electronic, with no zero-point energy unless they say so. The slab is Hf40N40, with its lowest 40 atoms held, in a cell of 1.03 nm² by 27.5 Å, with a dipole correction. Its k-mesh is 2×2 shifted for structures and 3×3 for energies, which are extrapolated from a Gaussian smearing of 0.2 eV. Each energy had a search for lower electronic states. rev-vdW-DF2's also tested for a magnet, and the other methods have spin only where it found one. Wavenumbers are with the slab held still, so by the reduced mass the stretch of a bond to one of its atoms is too low, by up to about half where that atom is much the lighter. Reactants and products are each at their lowest found, and apart, from runs that aren't among those timed here. Atoms count as bonded within 1.22 times the sum of their covalent radii plus 0.1 Å, and hollows of different stacking aren't told apart.", "search": "The learned potential PET-MAD began 18 scans and 40 guesses with the bonds half made, and refined the lowest, which it also tried at 24 other places. Another learned potential climbed from 32 copies of the lowest tops. DFT tried 2 of the lowest paths, and a lower one may exist. Moves between sites and conformers are taken to be faster than the step. One calculator jumped between all these structures, which is the likely cause of any warning on its trajectory's energy.", "known_errors": ["Against 15 barriers of small molecules on Ru, Rh, Ir and NiAl, derived from measurements (three are those of functionals that match molecular beams, one of them RPBE), the mean absolute error was 0.41 eV (46% of the mean size) in rev-vdW-DF2, 0.50 (55%) in r²SCAN+rVV10, 0.35 (39%) in optB88-vdW and 0.16 (18%) in RPBE. On average rev-vdW-DF2 put the 7 from the gas 0.56 eV (77%) too low, the 5 splittings on the surface 0.29 eV (31%) too low and the 3 recombinations 0.28 eV (22%) too high. In rev-vdW-DF2, 29 differences between them of over 0.2 eV (0.87 on average) were 58% off, and 86% had the right sign. So rev-vdW-DF2 missed our pass mark (0.2 eV and 25%, with differences under 50% off and 85% right in sign). RPBE met it. Trends between faces are barely tested. No measured case had a halogen, a precursor or a large ligand, or was on Mo or a silicide.", "In all 26 whole reactions that were checked against tabulated enthalpies (of metal halides, carbonyls and RuO₄), all four methods put the way from the gaseous precursor to the film too far uphill, by a mean 1.6 to 1.9 eV a molecule (47% to 57% of the mean size). Their spread doesn't show this error, and how it's shared among the steps is unknown.", "A random 162 steps were searched again on PET-MAD alone, about three times as hard and from another seed. In rev-vdW-DF2 its top was over 0.1 eV lower (about 14% of a typical barrier) in 24, and that much higher in 11. Only 10 of the lower ones were converged saddles that lead to the products, and those were at most 0.5 eV lower.", "As a test of the program alone, VASP made r²SCAN+rVV10 single points on the same structures for 1099 steps of smaller fragments without spin. Its barriers differed from our DFT code's by a mean 0.004 eV (0.6% of their mean size), and by at most 0.03."], "outcome": "On the lowest proposed path DFT couldn't converge this step's saddle, so the barrier is only an estimate, which may be too high or too low. The top is no stationary point: DFT relaxed it with its reacting coordinates held where PET-MAD's path was highest, and with springs on any other bond within the adsorbate that was about to part. Its distances from the slab were held too, as a first relaxation slid away from that point or was otherwise unsound. ", "in_rev-vdW-DF2": {"apart": {"Hf(HI)(NH)I*": "Hf to 4 Hf and 1 N; I to 1 Hf; N to 1 Hf", "Hf(NH)I*": "Hf to 4 Hf and 1 N; I to 1 Hf; N to 1 Hf"}, "at_the_top": {"bonds_to_the_slab_Å": {"Hf1–N(s)": [2.08], "Hf1–Hf(s)": [3.05, 3.14, 3.22, 3.22], "I2–Hf(s)": [3.48], "I4–Hf(s)": [3.09], "N5–Hf(s)": [2.12]}, "own_bonds_Å": {"Hf1–I2": 3.43, "I2–H3": 1.76, "Hf1–I4": 2.88, "Hf1–N5": 1.97, "N5–H6": 1.02}, "bader_charge_e": -0.74, "bader_charges_e": {"Hf1": 1.31, "I2": -0.15, "H3": -0.16, "I4": -0.65, "N5": -1.46, "H6": 0.36}, "work_function_eV": {"clean": 2.87, "with_it": 3.65}, "d_band_centre_of_the_bonded_atoms_when_clean_eV": 1.44, "largest_move_of_a_slab_atom_Å": 0.23, "wavenumbers_cm-1": "21i 31 34 40 59 67 78 132 164 178 276 327 414 433 573 644 1457 3436", "structure_Å": "Hf1 0.00 0.00 2.10; I2 -2.41 2.19 3.18; H3 -3.42 3.24 4.17; I4 -1.20 -2.45 3.03; N5 1.02 1.69 2.18; H6 1.38 2.33 2.88; Hf(s) -2.07 0.95 -0.05; Hf(s) -1.02 -2.17 -0.05; Hf(s) 1.07 2.01 0.08; Hf(s) 2.10 -1.14 -0.05; N(s) 0.02 -0.07 0.02"}}, "notes": ["HI* has no energy, as it relaxed to H* + I*.", "In rev-vdW-DF2, r²SCAN+rVV10, optB88-vdW, RPBE the top lies below the reactants or the products, so the barrier is at least the rise to the higher of those."], "doubts": ["Some of these results are doubtful; see the notes after them."], "notes_on_the_results": {"doubts": ["No minimum was found for HI on this face, so the barrier leaves out the products. With HI as a gas they lie 0.49 eV above the reactants in rev-vdW-DF2, and 0.60 eV above this top, so freeing it takes at least that much more."]}, "run_times": ["a search for a fragment's poses with the learned potential PET-MAD (86 atoms): 502 s on 16 vCPUs (Intel Xeon).", "a search for a step's saddles with the learned potential PET-MAD (86 atoms): 1,714 s on 16 vCPUs (AMD EPYC).", "rev-vdW-DF2 search for a saddle and its ends in our DFT code, with the learned potential PET-MAD choosing the steps, 2 runs (86 atoms): 3,869 to 11,499 s each on 16 vCPUs (AMD EPYC, Intel Xeon).", "rev-vdW-DF2 relaxation of a slab in our DFT code (80 atoms): 41 s on 16 vCPUs (AMD EPYC).", "rev-vdW-DF2 single point on a slab in our DFT code, with a search for lower electronic states, 3 runs (80 to 86 atoms): 36 to 578 s each on 16 vCPUs (AMD EPYC, Intel Xeon).", "r²SCAN+rVV10 single point on a slab in our DFT code, with a search for lower electronic states, 2 runs (80 to 86 atoms): 328 to 614 s each on 16 vCPUs (Intel Xeon).", "optB88-vdW single point on a slab in our DFT code, with a search for lower electronic states, 2 runs (80 to 86 atoms): 99 to 133 s each on 16 vCPUs (Intel Xeon).", "RPBE single point on a slab in our DFT code, with a search for lower electronic states, 2 runs (80 to 86 atoms): 116 to 218 s each on 16 vCPUs (Intel Xeon).", "searches for saddles and their ends with a learned potential, and not DFT (86 atoms): 25 s on one shared H100.", "rev-vdW-DF2 relaxation of a held top in our DFT code, with the learned potential PET-MAD choosing the steps (86 atoms): 142 s on 16 vCPUs (AMD EPYC).", "rev-vdW-DF2 force constants of an adsorbate by finite differences in our DFT code (86 atoms): 733 s on 16 vCPUs (AMD EPYC)."]}